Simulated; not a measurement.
{"formula": "BiInSe2", "space_group": "R3m", "property": "second-order optical susceptibility", "method": {"name": "r²SCAN perturbation theory to third order, for the electrons at low frequency with the ions held, on the structure from r²SCAN+rVV10", "program": "The DFT code, with our own scripts for the figures over directions", "known_error": "The error of these figures isn't known, since our tests against measurement counted no such run."}, "notes": ["The response has local fields but no excitons, and keeps r²SCAN's own gap, which is about 0.6 eV on its k-mesh, though a mesh can miss the band edges.", "If spin–orbit coupling, which this response leaves out, makes the real gap narrower than r²SCAN's is without it, the electrons' response is probably larger, and if it closes or inverts the gap these values don't hold.", "Where a cation has a lone pair, as Pb, Bi and Sn can, r²SCAN can greatly overstate the polar distortion, as it did in PbTiO₃ and Sn₂P₂S₆.", "The remaining notes are on the crystal's structure and ground state.", "The ground state's two gaps alone don't show whether spin–orbit coupling has inverted the bands.", "Without spin–orbit coupling, the gap in r²SCAN+rVV10 of a compound of Pb, Bi or Po can be far wider than the real one, as it is in PbTe and Bi₂Te₃.", "With spin–orbit coupling a gap in r²SCAN+rVV10 is usually too narrow, unless the bands are inverted, so it needn't be nearer the real one than the gap without."], "caution": "Some of these results are doubtful; see the notes after them.", "structure": {"cell": {"a": 4.157, "c": 23.44}, "sites": [["Bi", "3a", 0, 0, 0], ["In", "3a", 0, 0, 0.1759], ["Se", "3a", 0, 0, 0.4023], ["Se", "3a", 0, 0, 0.5879]], "relaxed_in": "r²SCAN+rVV10", "starting_structure": "a calculated one from the Alexandria database"}, "values": {"powder_d_pm_per_V": null, "largest_d_with_pump_and_harmonic_polarised_alike_pm_per_V": null}, "ground_state": {"method": "r²SCAN+rVV10", "program": "dft", "energy_above_hull_meV_per_atom": 115, "magnetic_order": "none"}, "notes_on_the_results": {"notes": ["This run failed a check, so its figures are only in these notes, as calculated, and aren't given as values. In r²SCAN+rVV10 the least direct gap is only 0.53 eV, under our limit of 0.7 eV, below which a response of third order depends strongly on the gap, and may not be converged.", "d = χ⁽²⁾/2 in pm/V, with x along a and z along c: d₃₁ = −694, d₂₂ = −629, d₃₃ = +246, and symmetry gives the rest.", "Kurtz and Perry's root mean square over orientations, as for a powder, is 788 pm/V. With the pump and its harmonic polarised alike, d reaches 1173 pm/V, at θ = 64° from z and φ = −30° from x.", "The electrons' refractive index at low frequency is 4.271 for light polarised across c and 4.515 along it. Miller's ratio, the powder's d over the cube of the mean susceptibility of 18.0, is 0.136 pm/V. The run bounds its own numerical error at 3.76 pm/V in an entry of d.", "The remaining notes are on the crystal's structure and ground state.", "Another structure of this formula, one built by analogy with a form of TlBiSe₂, in space group R-3m, lies 26 meV per atom below the crystal."]}, "run_times": {"this_property": ["r²SCAN DFPT Raman tensors and χ⁽²⁾ with their ground state (4 atoms, 6×6×6 k-mesh, 10×10×10 k-mesh for the density and further k-points of its own for the field's response): 3.6 min on 16 vCPUs (Intel Xeon)."]}}